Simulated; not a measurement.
{"formula": "WFe3Si2", "space_group": "P4/mmm", "property": "magnetic ground state among collinear orders", "method": {"name": "r²SCAN", "program": "dft", "known_error": "On metals of V to Ni other than oxides and halides in our tests, it told rightly whether a magnet has a net moment or is an antiferromagnet in 82 of 96, made strong magnets' net moments 14% too large on average, and gave moments to 13 of 22 that have no magnetic order. Its competing phases and elements may have used any of our builds. Put on one zero, their energies agreed within 0.13 meV per atom in nine of ten, but about one magnetic run in fifty ended in another state."}, "notes": ["The moments are spins alone, and a site's is that within a sphere whose radius is about 0.4 of its atom's shortest bond.", "A label such as Fe2 counts that element's sites, in the structure's order.", "The values with spin–orbit coupling rest on a further run, with no atom moved and the spins started along c. All the others leave it out.", "r²SCAN puts the magnetic metals Cr, Fe and Co too low in energy beside many of their compounds, so one that has been made can seem unstable, most of all where that element is among its competing phases.", "Plain r²SCAN's moments in the antiferromagnetic metals that we tested were about right where the measured ones are large, but 1 to 2 μB too high where those are about 2 μB or less. Plain r²SCAN also gives moments, small or large, to many metals that have no magnetic order."], "caution": "Some of these results are doubtful; see the notes after them.", "values": {"magnetic_order": "antiferromagnetic", "kind_of_order_is_decided_in_this_method": true, "net_moment_μB_per_formula_unit": 0.0, "site_moments_μB": {"Fe2": [1.07, -1.07]}, "with_spin_orbit": {"sizes_of_spin_moments_μB": {"Fe": {"from": 0.0, "to": 1.06}}}, "without_it_on_the_same_k_points": {"sizes_of_spin_moments_μB": {"Fe": {"from": 0.0, "to": 1.07}}}, "list_of_orders": [{"order": "the ground state's order (spins opposed in all of the Fe2–Fe2 pairs at 2.72 Å, none at 3.58 Å, all at 5.40 Å and none at 5.43 Å)", "energy_meV_per_magnetic_atom": -13.7}, {"order": "spins opposed in all of the Fe2–Fe2 pairs at 2.72 Å, none at 3.58 Å, none at 5.40 Å and none at 5.43 Å (0.8 μB on Fe)", "energy_meV_per_magnetic_atom": -10.4}, {"order": "spins opposed in all of the Fe2–Fe2 pairs at 2.72 Å, all at 3.58 Å, none at 5.40 Å and none at 5.43 Å (0.8 μB on Fe)", "energy_meV_per_magnetic_atom": -9.1}, {"order": "no moments", "energy_meV_per_magnetic_atom": 0}]}, "structure": {"cell": {"a": 2.739, "c": 8.962}, "sites": [["W", "1a", 0, 0, 0], ["Fe", "1d", 0.5, 0.5, 0.5], ["Fe", "2h", 0.5, 0.5, 0.1971], ["Si", "2g", 0, 0, 0.3458]], "relaxed_in": "r²SCAN", "starting_structure": "a calculated one from the Alexandria database"}, "ground_state": {"method": "r²SCAN", "program": "dft", "energy_above_hull_meV_per_atom": 138}, "notes_on_the_results": {"notes": ["By their coarse meshes of k-points, the list's energies can be several meV off.", "Spins are opposed in all of the Fe2–Fe2 pairs at 2.74 Å and in none at 3.53 Å.", "This is the lowest state found from 20 collinear starts. The list's distances and energies, per magnetic atom, are from rougher runs with fewer k-points, on the structure relaxed from parallel spins. With the two compared states relaxed and with the full k-points, this state lies 24 meV per magnetic atom below the state without moments. The atoms that count as magnetic here are 2/3 of the Fe."]}}